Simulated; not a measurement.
{"formula": "La4N2Se3", "space_group": "C2/c", "property": "point defect", "of": {"defect": "Mg on La's site", "site": ["La", "8f", 0.1647, 0.422, 0.5741]}, "method": {"name": "HSE06 supercell at one k-point, with the atoms held where r²SCAN+rVV10 left them after a search in PBEsol, and corrected for its size", "program": "VASP 6.6.1, with our DFT code for the band gap and the permittivities, and pydefect 0.10.1 for the correction"}, "notes": ["Charges from +3 to −1 were calculated, in a supercell of 54 atoms whose images lie 10.3 Å apart. There, at one mean-value k-point, away from Γ, VASP relaxed 17 defect structures with PBEsol, and then, with r²SCAN+rVV10, the best at each charge that the defect held. A relaxation stops, often at its first step in the second functional, once it is predicted to gain under 4 meV more in the first or 8 meV in the second, and that gain is counted. One that runs out of steps may have up to 50 meV left. The size correction (after Kumagai and Oba) uses a static permittivity of 15 to 23 by axis. Of two sites it is on the one that is lowest at a charge of −1, by 0.66 eV in PBEsol. Its other charges were started only there, and on another site its levels may differ.", "VASP then ran HSE06 on six of the defect's structures and on the perfect cell, with the atoms held. Those are the states that were stable in r²SCAN or might become so, and the hybrid hasn't tested any other charge. The valence-band top is the perfect cell's highest level, moved by r²SCAN's step from its k-point to the true top, and the gap of 2.4 eV is HSE06's by our DFT code.", "This Mg has no valence electron left to give once the defect's charge is −1, so at +3 the further holes are on the host's atoms. Only the nearest neighbours are listed, so longer bonds may be left out.", "The remaining notes are on the crystal's structure and ground state.", "The gap in r²SCAN+rVV10 is typically 20 to 30% too narrow, by our tests."], "caution": "Some of these results are doubtful; see the notes after them.", "structure": {"cell": {"a": 13.347, "b": 10.342, "c": 6.57, "beta": 89.96}, "sites": [["La", "8f", 0.1255, 0.1816, 0.0295], ["La", "8f", 0.1647, 0.422, 0.5741], ["N", "8f", 0.2058, 0.3745, 0.9164], ["Se", "4e", 0, 0.4031, 0.25], ["Se", "8f", 0.1162, 0.1308, 0.5356]], "relaxed_in": "r²SCAN+rVV10", "starting_structure": "a calculated one from the Materials Project"}, "values": {"host_band_gap_eV": 2.39, "stable_charges": null, "transition_levels": [{"charges": "+3/+2", "above_valence_band_eV": 0.75, "below_conduction_band_eV": 1.64}, {"charges": "+2/-1", "above_valence_band_eV": null, "below_conduction_band_eV": null}]}, "ground_state": {"method": "r²SCAN+rVV10", "program": "our DFT code", "energy_above_hull_meV_per_atom": 0, "magnetic_order": "none"}, "notes_on_the_results": {"notes": ["The study in r²SCAN has these doubts. The closed shell at a charge of +1 came out unstable beside a stable open one, from whose structure it wasn't started. So a lower form or spin of it may have been missed, and its energy and levels aren't settled. The hybrid ran only on its structures, so a level beside a charge of +1 isn't settled here either.", "As the Fermi level rises through the gap, the defect's charge seems to go from +3 to +2, then −1. (+3/+2) lies 0.75 eV above the valence-band top and 1.64 eV below the conduction-band bottom. (+2/−1) isn't settled, and came out 0.95 eV above the valence-band top and 1.43 eV below the conduction-band bottom. It takes more than one electron at once (negative U), and there the charge +1 lies 0.36 eV higher and 0 lies 0.51 eV higher.", "Counting from the valence-band top, the study from r²SCAN+rVV10's energies, in the same gap, has (+3/+2) at 0.61 eV; (+2/−1) at 0.84 eV. Not all of that study's levels are settled.", "At a charge of −1, it has 2 N at 2.12 Å and 3 Se at 2.85 to 3.21 Å, where La had 2 N at 2.37 to 2.41 Å and 4 Se at 3.06 to 3.09 Å (of which 1 Se is now 3.30 Å away), and lies 0.3 Å off the site. At a charge of +2, with one unpaired electron and 85% of the atoms' spin on two N, it has 1 N at 2.09 Å and 4 Se at 2.74 to 3.06 Å, where La had 2 N at 2.37 to 2.41 Å and 4 Se at 3.06 to 3.09 Å (of which 1 N is now 4.08 Å away), and lies 0.5 Å off the site, and one N atom has moved 1.3 Å away from the defect's site, and two N have formed a bond of 1.37 Å. At a charge of +3, it has 1 N at 2.08 Å and 4 Se at 2.74 to 3.01 Å, where La had 2 N at 2.37 to 2.41 Å and 4 Se at 3.06 to 3.09 Å (of which 1 N is now 3.86 Å away), and lies 0.5 Å off the site, and one N atom has moved 1.1 Å away from the defect's site, and two N have formed a bond of 1.27 Å.", "At a charge of +3, HSE06 leaves a force of 2.1 eV/Å, net of any in the perfect cell, on an atom, so that state might gain up to some tenths of an eV by relaxing.", "Much of the conduction-band bottom lies on La, whose 4f levels r²SCAN+rVV10 misplaces, so the defect's levels are less sure than usual.", "Another form of this crystal is 2 meV per atom lower, so this one may be unstable to a distortion that this supercell can't hold."], "on_the_method": {"known_error": "Only two deep acceptors' levels were checked, which were 0.06 and 0.13 eV deeper than measured."}}, "run_times": {"this_property": ["Our DFT code, r²SCAN single point (18 atoms, 24 k-points): 17 s on 4 vCPUs (AMD EPYC).", "Our DFT code, r²SCAN single point (18 atoms, 90 k-points): 15 s on 16 vCPUs (AMD EPYC).", "Our DFT code, r²SCAN single point with band energies, 3 runs (18 atoms, 24 k-points): from 12 s (bands at 63 k-points) to 19 s (bands at 66 k-points) on 16 vCPUs, summing to 46 s.", "Our DFT code, r²SCAN single point with band energies (18 atoms, 24 k-points, bands at 15 k-points): 21 s on 4 vCPUs (AMD EPYC).", "Our DFT code, HSE06 single point with band energies (18 atoms, 36 k-points, bands at 5 k-points): 4.5 min on 32 vCPUs (AMD EPYC).", "Our DFT code, r²SCAN single point with band energies (18 atoms, 50 k-points, bands at 4 k-points): 31 s on 4 vCPUs (AMD EPYC).", "Our DFT code, r²SCAN DFPT Γ-point phonons, permittivity and Born charges with their ground state (18 atoms, 32 k-points, further k-points of its own for the field's response): 83 s on 16 vCPUs (AMD EPYC).", "pydefect, finite-size charge corrections, 30 runs: 2 to 5 s each on 4 vCPUs, summing to 84 s.", "Its runs, timed or not, include those on the perfect crystal, and the semilocal search for the defect's structures."]}}